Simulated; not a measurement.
{"formula": "Sr2IrO4", "space_group": "I4_1/acd", "property": "a calculation that gave no result", "of": {"calculation": "a calculation of masses in HSE06", "settings": {"carriers": "both"}}, "method": {"name": "a calculation of masses in HSE06, for the crystal as relaxed in r²SCAN", "program": "dft"}, "notes": ["The remaining notes are on the crystal's structure and ground state.", "Without a U, r²SCAN can turn an insulating oxide or halide with moments into a metal.", "The magnetic orders were compared without spin–orbit coupling, which is strong on Ir, and can change which is lowest.", "r²SCAN can give a metal moments that are too large, or that the real one lacks, and can choose the wrong order."], "caution": "The crystal's structure or ground state is in some doubt; see the notes after the results.", "structure": {"origin_choice": 2, "cell": {"a": 5.477, "c": 25.912}, "sites": [["Sr", "16d", 0, 0.25, 0.0504], ["Ir", "8a", 0, 0.25, 0.375], ["O", "16d", 0, 0.25, 0.2953], ["O", "16f", 0.1954, 0.4454, 0.125]], "relaxed_in": "r²SCAN", "starting_structure": "a measured one from the Crystallography Open Database"}, "ground_state": {"method": "r²SCAN", "program": "dft", "energy_above_hull_meV_per_atom": 7, "magnetic_order": "ferromagnetic", "kind_of_order_is_decided_in_this_method": false}, "notes_on_the_results": {"notes": ["It was stopped before it finished.", "The remaining notes are on the crystal's structure and ground state.", "The magnetic order is undecided, since the lowest states are too close to rank with confidence.", "The Ir ions lie on a symmetry axis and, by a rough count from the net moment, may have their d level partly filled. Uniform strains that split it led to no clearly lower state, but no run started from a Jahn–Teller distortion that alternates from ion to ion. So r²SCAN could have missed a gap that needs such a distortion, or an order of the orbitals or charges.", "The ground state's Fermi level lies about 0.7 eV below a gap of about 0.8 eV, with 4 holes between them for every 28 atoms.", "Spin–orbit coupling takes the ground state's largest spin moment from 0.44 to 0.09 μB."]}, "run_times": {"this_calculation": ["HSE06 single point with band energies, 446 runs (28 atoms, 75 k-points, spin-polarised): from 2.5 min (bands at 1 k-point) to 25 min (bands at 8 k-points) on 32 vCPUs, summing to 54 h."]}}